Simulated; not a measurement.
{"formula": "Mg2NiSn2", "space_group": "C2/m", "property": "optical response and colour of a metal", "method": {"name": "r²SCAN", "program": "dft", "known_error": "In our tests on 21 metals, its reflectance near 633 nm missed the measured one by 4 percentage points in the median, but by 19 to 28 in copper, TiN and AuAl₂, and in an earlier test by 38 in VN."}, "notes": ["The spectrum is that of independent particles, without local fields or spin–orbit coupling. The free electrons' damping isn't calculated, but taken as 0.1 eV. The transitions between bands are smeared by 0.1 eV, and their lifetimes, which would smooth peaks and dips, are left out.", "A reflectance is a flat surface's at normal incidence, and the colour is that of its mirror reflection in daylight. They and ε are means over polarisations. The film is free-standing and has that mean ε, and the sunlight is AM1.5G. The sphere is far smaller than the wavelength, and a value for a range is a mean over photon energy. The dip is the lowest clear local minimum from 390 to 750 nm, and its place is only rough.", "The lowest plasmon is taken as the first energy at which ε₁ rises through zero with an ε₂ under 2, or under 5 if that zero is sharp. The strongest peak of energy loss can lie far higher. Over 8 eV ε₁ often grazes zero, so the plasmon can be many eV wide, and another zero could have counted. Its energy hasn't been tested against measurement.", "The remaining notes are on the crystal's structure and ground state.", "r²SCAN puts grey tin, the reference for Sn, about 0.1 eV per atom too far below white tin, the metal (against the real difference in Mehl et al., arXiv:2010.07168). So a metal's formation energy can be about 0.1 eV too high for each Sn atom, as our fit to measured intermetallics also finds, with a wide scatter. That changes its energy above the hull only where elemental Sn is a competing phase."], "values": {"unscreened_plasma_energy_of_free_electrons_eV": 4.79, "least_unscreened_plasma_energy_over_polarisations_eV": 3.58, "polarisation_of_plasmon_and_onset": "in the direction in which the crystal conducts best", "lowest_plasmon_eV": 13.69, "interband_onset_eV": null, "reflectance_percent": {"450 nm": 56, "550 nm": 55, "633 nm": 53, "650 nm": 53}, "permittivity_at_633_nm": {"ε1": 3.8, "ε2": 20}, "dip_in_reflectance": {"wavelength_nm": 720, "reflectance_percent": 52}, "interband_ε2": {"0.5 eV": 42, "0.75 eV": 40, "1 eV": 24, "1.25 eV": 18, "1.5 eV": 18, "2 eV": 20, "3 eV": 18, "5 eV": 6.1}, "colour_CIELAB": {"L*": 79, "a*": -1, "b*": -1, "C*": 2}, "sunlight_absorbed_by_an_opaque_piece_percent": 41, "daylight_through_a_10_nm_film_percent": 20, "width_of_hyperbolic_range_eV": 0.0, "absorption_of_a_small_sphere_in_water_um2_per_um3": {"400 to 700 nm": 13, "700 to 1350 nm": 6.2}, "mean_interband_ε2_from_800_to_2500_nm": 28}, "structure": {"cell": {"a": 9.829, "b": 4.209, "c": 10.855, "beta": 112.66}, "sites": [["Mg", "4i", -0.0195, 0, 0.3168], ["Mg", "4i", 0.1868, 0, 0.1441], ["Ni", "4i", 0.2977, 0, 0.6738], ["Sn", "4i", 0.3354, 0, 0.447], ["Sn", "4i", 0.4647, 0, 0.116]], "relaxed_in": "r²SCAN", "starting_structure": "a guess, made by putting other elements into a known structure and scaling its cell"}, "ground_state": {"method": "r²SCAN", "program": "dft", "energy_above_hull_meV_per_atom": 81, "magnetic_order": "none"}, "notes_on_the_results": {"notes": ["The free electrons' plasma energy is 4.79 eV (5.4 along b, 5.2 at 43° from c and 3.6 at 20° from a). The plasmon is given for light polarised in the direction in which the crystal conducts best. That polarisation's ε₁ first rises through zero at 1.70 eV, but with an ε₂ of 14 that is too damped to count as a plasmon. The lowest zero that is sharp, or has little loss, is the plasmon at 13.69 eV.", "Up to 8 eV, the mean ε₂ of the transitions between bands has a local peak of 23 at 2.2 eV. For light polarised in the direction in which the crystal conducts best, the ε₂ of the transitions between bands is already over 1 at 0.3 eV, the lowest energy that is looked at, so no onset is given. A clear window, in which it stays under 1 just above the plasmon, is looked for only where the plasmon lies under 5 eV.", "At 633 nm, by axis, ε is −6.1 + 21i at 5° from c, 1.3 + 15i along b and 16 + 22i nearly perpendicular to the bc plane. Depending on the polarisation, the reflectance runs from 47 to 60%, a contrast of 13 points.", "The absorption of a small sphere of it in water has no strong, clear peak between 0.5 and 5 eV, but rises to 74 μm² per μm³ by 5 eV. The sphere's plasmon needs ε₁ near −3.5 and a small ε₂.", "From 0.94 eV to 2.85 eV, ε₁ is negative for one polarisation and positive for another. But to count as hyperbolic it has to be larger in size than ε₂ in both, and no such range is 0.05 eV wide. Within that stretch it comes nearest at 1.35 eV, where ε is −13 + 20i perpendicular to the ab plane and 11 + 18i along a."]}, "run_times": {"this_property": ["r²SCAN single point with independent-particle optics (10 atoms, 288 k-points, 144-point k-mesh for the optics, 138 bands, k·p interpolation between the k-points): 2.3 min on 4 vCPUs (AMD EPYC)."]}}